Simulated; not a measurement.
{"material": "amorphous SiO₂/largely crystalline HfO₂ with an oxide layer of 75% V and 25% La", "family": "dipole layers between amorphous silica and largely crystalline hafnia", "design": {"dopant": "La", "codopant": "V", "share": 75}, "added_cations_1e14_per_cm2": {"La": 1.81, "V": 5.44}, "method": "Learned potentials made this structure. NEP89 quenched the two films, and PET-MAD relaxed them, and then, with every mass set to 25 u, melted the middle of the stack at 5000 K, held it at 3200 K for 4.5 ps, cooled it to 1400 K in 9 ps and then to 100 K, and relaxed it. r²SCAN at 500 eV (PAW, Γ point, dipole correction) then relaxed it for up to 12 steps, towards 0.12 eV/Å. Atoms tagged 0 stayed where the potentials put them, and those tagged 2 moved as one body. The undoped stacks' and crystalline oxides' values were calculated beforehand in the DFT code, with the same PAW files. A threshold shift is the vacuum step of a blank, which is the same stack with a layer of HfO₂, less this stack's.", "check_against_measurements": "This method missed its check: for six elements, differences between mean shifts were 0.32 V off, where 0.25 was allowed and predicting no change gives 0.44. That supports a large change's direction, and not its size. The other quantities are unchecked. No measured shift was compared for V.", "limits": "There is no silicon channel, gate metal or fixed charge, and the layer was put at the interface by hand. The potentials have no explicit long-range electrostatics. PET-MAD's energies favour large dipoles more than r²SCAN's do, so it probably exaggerates differences between layers. The slab's free faces can set its gap. The melt's height is fixed by an assumed volume for each oxide, which the added thickness mostly repeats.", "note": "This is one small glass. Its step scatters from glass to glass by 0.6 to 1.2 V, depending on the layer, so only the mean of many is a prediction. A state's shares are as the DFT code divides it among the atoms, and another division would give other shares.", "zero_of_the_shifts": "The blank only adds HfO₂ to HfO₂, which should shift nothing, yet its vacuum step lies 0.26 ± 0.05 V from that of the stack with no layer, for an unknown cause. So the zero of these shifts is unsure by about that much, and those from the blank were mostly more negative than the measured ones.", "threshold_shift_of_all_cells_V": {"mean": -0.343, "standard_error": 0.073, "cells": 127, "mean_from_the_stack_with_no_layer": -0.077}, "r2SCAN": {"vacuum_step_hafnia_less_silica_eV": -0.847, "slab_gap_eV": 2.287, "highest_filled_state_shares": {"O": 0.96, "Si": 0.0, "Hf": 0.04, "V": 0.0, "La": 0.0}, "lowest_empty_state_shares": {"O": 0.28, "Si": 0.01, "Hf": 0.01, "V": 0.7, "La": 0.01}, "threshold_shift_V": -0.57, "largest_force_left_eV_per_angstrom": 0.141, "dopants": {"La": {"effective_coordination_number": 5.27, "oxygen_bond_angstrom": 2.39, "share_of_its_oxygens_on_Si": 0.33, "share_of_its_oxygens_on_Hf": 0.42}, "V": {"effective_coordination_number": 3.83, "oxygen_bond_angstrom": 1.715, "share_of_its_oxygens_on_Si": 0.13, "share_of_its_oxygens_on_Hf": 0.57}}, "Si_O_Si_bridges": 45, "oxygens_on_one_Si": 6, "O_O_bonds": 0}, "structure_from_the_learned_potentials": {"cell_angstrom": [10.5, 10.5, 30.0], "elements": "O O O O O O Si O O O O O Si Si O O Si O O Si O O Si Si O O O Si O Si Si O O O O O Si O O O Si O O Si Si Si O Si Si Si Si Si O O Si Si O O O O O Si O O Si O O O O O O O Hf O Hf Hf O Hf Hf Hf O Hf O O O O O O O Hf Hf O Hf Hf O O O O Hf O O O Hf O O O O Hf O O O O O Hf O O O Hf Hf Hf O Hf O O O Hf Hf O O O O O O O O O O Hf Hf O O O Hf O O O O O O V O O V O La V O O La O V O O O O O O V V O", "tags": "11011101000011110100001111110101011001101010001011111001111110011000000121112121222212212121211121221121211211122111211112222122112212222121112211111111111111111111111111", "positions_angstrom": [[8.701, 1.548, 11.947], [3.679, 8.892, 12.657], [5.738, 10.232, 6.329], [5.691, 5.178, 13.587], [2.988, 5.376, 12.967], [4.82, 1.747, 10.127], [6.43, 6.566, 7.557], [10.498, 6.145, 11.816], [1.25, 0.537, 7.442], [0.655, 1.933, 5.321], [3.642, 8.702, 6.767], [6.142, 5.999, 9.079], [5.243, 2.412, 11.524], [4.866, 6.394, 10.021], [10.073, 1.302, 9.119], [5.284, 7.529, 14.065], [0.728, 7.141, 7.958], [2.266, 1.937, 9.439], [9.621, 7.134, 5.411], [8.644, 1.46, 8.296], [10.139, 5.967, 7.715], [3.02, 0.403, 5.649], [3.022, 4.494, 11.563], [8.939, 0.875, 13.415], [7.63, 7.238, 12.986], [7.853, 2.35, 9.404], [9.193, 8.286, 11.159], [0.059, 4.525, 11.83], [0.461, 9.756, 5.216], [6.081, 6.674, 12.97], [0.999, 1.764, 8.478], [3.801, 5.214, 10.35], [2.16, 6.698, 7.306], [0.752, 7.329, 9.559], [6.668, 3.196, 11.465], [4.944, 6.432, 6.842], [1.363, 0.512, 5.825], [9.274, 3.934, 11.007], [6.922, 9.618, 12.284], [7.773, 0.113, 8.07], [3.531, 0.918, 9.615], [8.379, 9.39, 5.899], [2.145, 1.126, 16.459], [7.14, 9.61, 6.957], [4.124, 10.233, 6.706], [3.674, 7.267, 7.478], [5.348, 1.233, 12.598], [10.28, 2.947, 6.306], [0.179, 7.568, 11.051], [8.257, 8.66, 12.432], [2.404, 9.664, 11.996], [8.164, 2.752, 10.951], [1.506, 4.148, 11.15], [0.056, 8.493, 7.362], [9.87, 8.713, 5.91], [4.292, 8.781, 14.133], [1.85, 0.188, 13.075], [1.27, 8.527, 11.73], [3.972, 3.271, 12.017], [1.009, 6.287, 16.897], [4.788, 1.446, 16.551], [9.252, 5.818, 6.359], [8.962, 2.128, 6.844], [5.504, 6.839, 11.45], [6.246, 0.17, 13.349], [9.746, 4.379, 5.715], [3.961, 7.389, 9.073], [6.796, 8.162, 7.62], [7.65, 5.815, 6.764], [4.055, 0.388, 8.2], [0.745, 3.134, 7.622], [2.998, 10.26, 10.598], [5.177, 6.754, 23.254], [1.607, 1.902, 21.215], [6.579, 3.591, 20.701], [0.049, 8.204, 20.706], [5.177, 2.87, 24.727], [6.827, 7.996, 20.629], [3.427, 4.166, 24.357], [8.72, 5.772, 19.331], [1.677, 2.871, 24.729], [6.928, 9.418, 24.355], [10.427, 0.388, 22.969], [6.927, 2.917, 22.773], [3.02, 6.037, 18.44], [5.18, 8.123, 24.725], [5.177, 0.063, 24.779], [5.749, 9.723, 20.239], [3.425, 2.916, 22.772], [3.539, 7.596, 17.083], [3.427, 9.417, 24.355], [8.631, 6.927, 21.128], [6.925, 4.167, 24.357], [10.353, 2.974, 20.538], [0.878, 3.679, 16.183], [3.656, 3.319, 14.896], [3.427, 0.389, 22.965], [4.624, 4.263, 20.632], [8.675, 6.753, 23.255], [10.431, 8.167, 22.768], [1.609, 6.864, 21.106], [8.776, 1.628, 21.065], [10.428, 9.414, 24.356], [3.16, 3.217, 17.818], [3.428, 5.639, 22.968], [9.707, 5.4, 14.999], [6.948, 2.4, 19.126], [1.677, 6.753, 23.253], [7.609, 0.067, 18.126], [2.178, 4.224, 20.108], [3.224, 8.623, 15.321], [8.678, 8.122, 24.726], [8.677, 0.064, 24.784], [7.294, 0.603, 20.059], [0.63, 7.683, 14.631], [8.708, 3.196, 15.719], [10.428, 2.914, 22.775], [8.828, 8.918, 18.045], [1.349, 0.319, 18.517], [3.399, 6.029, 20.432], [0.823, 9.845, 20.14], [5.178, 1.504, 23.254], [3.428, 8.166, 22.77], [1.677, 5.312, 24.78], [5.177, 5.313, 24.781], [1.559, 4.574, 18.044], [1.677, 1.503, 23.256], [8.678, 2.872, 24.73], [3.365, 0.739, 19.371], [5.261, 6.786, 21.144], [8.674, 5.312, 24.783], [6.926, 5.639, 22.967], [10.014, 7.444, 18.952], [6.931, 8.167, 22.769], [1.677, 8.121, 24.724], [6.93, 0.391, 22.967], [1.678, 0.062, 24.782], [3.395, 2.565, 20.567], [10.426, 4.167, 24.359], [5.374, 1.81, 21.105], [5.416, 6.711, 17.103], [7.409, 7.552, 18.799], [8.679, 1.504, 23.258], [10.425, 5.639, 22.969], [0.075, 3.814, 13.276], [9.079, 7.944, 16.302], [3.655, 8.15, 19.851], [5.943, 4.055, 16.788], [7.449, 0.936, 14.172], [6.471, 5.44, 17.541], [2.473, 9.152, 17.893], [10.351, 10.111, 17.389], [4.035, 4.91, 14.313], [3.564, 5.883, 15.525], [0.935, 10.035, 15.033], [4.161, 9.566, 19.164], [8.571, 4.215, 20.72], [0.521, 2.15, 18.851], [7.076, 1.927, 16.762], [8.168, 5.508, 17.314], [10.311, 6.822, 15.762], [9.208, 9.713, 13.33], [5.303, 10.015, 14.468], [10.054, 1.453, 14.391], [10.38, 4.65, 19.101], [8.503, 9.413, 20.311], [6.642, 5.162, 19.306], [3.392, 2.286, 16.396], [10.134, 3.654, 15.024], [4.92, 9.119, 17.75]]}, "structure_after_r2SCAN": {"cell_angstrom": [10.5, 10.5, 30.0], "elements": "O O O O O O Si O O O O O Si Si O O Si O O Si O O Si Si O O O Si O Si Si O O O O O Si O O O Si O O Si Si Si O Si Si Si Si Si O O Si Si O O O O O Si O O Si O O O O O O O Hf O Hf Hf O Hf Hf Hf O Hf O O O O O O O Hf Hf O Hf Hf O O O O Hf O O O Hf O O O O Hf O O O O O Hf O O O Hf Hf Hf O Hf O O O Hf Hf O O O O O O O O O O Hf Hf O O O Hf O O O O O O V O O V O La V O O La O V O O O O O O V V O", "tags": "11011101000011110100001111110101011001101010001011111001111110011000000121112121222212212121211121221121211211122111211112222122112212222121112211111111111111111111111111", "positions_angstrom": [[8.656, 1.686, 11.898], [3.558, 8.82, 12.677], [5.738, 10.232, 6.329], [5.697, 5.31, 13.525], [2.95, 5.462, 12.901], [4.807, 1.93, 10.016], [6.43, 6.566, 7.557], [10.512, 6.284, 11.787], [1.25, 0.537, 7.442], [0.655, 1.933, 5.321], [3.642, 8.702, 6.767], [6.142, 5.999, 9.079], [5.249, 2.558, 11.428], [4.883, 6.427, 10.018], [10.071, 1.292, 9.112], [5.358, 7.692, 14.037], [0.728, 7.141, 7.958], [2.248, 1.93, 9.451], [9.621, 7.134, 5.411], [8.644, 1.46, 8.296], [10.139, 5.967, 7.715], [3.02, 0.403, 5.649], [3.014, 4.555, 11.525], [8.913, 0.944, 13.334], [7.656, 7.322, 12.903], [7.869, 2.407, 9.363], [9.144, 8.358, 11.023], [0.068, 4.67, 11.72], [0.461, 9.756, 5.216], [6.095, 6.806, 12.929], [0.999, 1.764, 8.478], [3.858, 5.218, 10.33], [2.16, 6.698, 7.306], [0.779, 7.344, 9.542], [6.651, 3.382, 11.356], [4.944, 6.432, 6.842], [1.363, 0.512, 5.825], [9.271, 4.061, 10.942], [6.873, 9.678, 12.198], [7.773, 0.113, 8.07], [3.566, 0.98, 9.602], [8.379, 9.39, 5.899], [2.287, 1.41, 16.444], [7.14, 9.61, 6.957], [4.124, 10.233, 6.706], [3.674, 7.267, 7.478], [5.427, 1.353, 12.446], [10.28, 2.947, 6.306], [0.158, 7.7, 10.986], [8.232, 8.753, 12.314], [2.421, 9.747, 11.974], [8.148, 2.88, 10.894], [1.501, 4.254, 11.047], [0.056, 8.493, 7.362], [9.87, 8.713, 5.91], [4.268, 8.866, 14.118], [1.936, 0.332, 13.024], [1.192, 8.759, 11.583], [3.952, 3.333, 12.014], [1.305, 6.863, 16.73], [4.949, 1.722, 16.505], [9.252, 5.818, 6.359], [8.962, 2.128, 6.844], [5.492, 6.96, 11.418], [6.222, 0.258, 13.254], [9.746, 4.379, 5.715], [3.961, 7.389, 9.073], [6.796, 8.162, 7.62], [7.65, 5.815, 6.764], [4.055, 0.388, 8.2], [0.745, 3.134, 7.622], [3.156, 10.323, 10.632], [5.244, 7.137, 23.025], [1.664, 2.168, 20.954], [6.644, 3.974, 20.488], [0.114, 8.501, 20.492], [5.243, 3.253, 24.499], [6.837, 8.366, 20.392], [3.494, 4.549, 24.129], [8.737, 6.177, 19.081], [1.744, 3.254, 24.501], [6.995, 9.8, 24.126], [10.494, 0.77, 22.74], [6.994, 3.299, 22.544], [3.071, 6.029, 18.289], [5.246, 8.505, 24.496], [5.244, 0.445, 24.551], [5.762, 10.048, 20.019], [3.492, 3.298, 22.544], [3.345, 7.716, 17.104], [3.494, 9.799, 24.126], [8.689, 7.312, 20.891], [6.992, 4.549, 24.129], [10.426, 3.44, 20.382], [0.995, 4.029, 16.062], [3.695, 3.453, 14.879], [3.494, 0.771, 22.737], [4.663, 4.592, 20.394], [8.742, 7.135, 23.027], [10.497, 8.55, 22.54], [1.717, 7.264, 20.862], [8.824, 2.023, 20.839], [10.494, 9.797, 24.128], [3.293, 3.38, 17.952], [3.495, 6.022, 22.74], [9.844, 5.841, 14.894], [7.038, 2.801, 18.914], [1.743, 7.135, 23.024], [7.638, 0.47, 17.925], [2.101, 4.528, 20.102], [3.254, 8.78, 15.352], [8.744, 8.504, 24.498], [8.743, 0.446, 24.556], [7.298, 0.985, 19.872], [0.832, 8.026, 14.364], [8.795, 3.56, 15.438], [10.495, 3.297, 22.547], [8.876, 9.351, 17.884], [1.423, 0.722, 18.536], [3.5, 6.344, 20.248], [0.833, 10.204, 20.076], [5.245, 1.886, 23.026], [3.495, 8.548, 22.542], [1.744, 5.695, 24.552], [5.243, 5.695, 24.553], [1.586, 4.677, 17.973], [1.744, 1.885, 23.028], [8.745, 3.254, 24.501], [3.482, 1.023, 19.22], [5.33, 7.122, 20.969], [8.74, 5.695, 24.555], [6.992, 6.021, 22.739], [10.048, 7.824, 18.716], [6.997, 8.55, 22.541], [1.743, 8.504, 24.495], [6.996, 0.773, 22.738], [1.745, 0.445, 24.554], [3.452, 2.898, 20.315], [10.493, 4.549, 24.13], [5.472, 2.165, 20.867], [5.336, 7.093, 16.938], [7.442, 7.953, 18.549], [8.746, 1.887, 23.03], [10.492, 6.022, 22.741], [0.107, 3.994, 13.197], [9.409, 8.472, 16.089], [4.03, 8.134, 19.169], [5.916, 4.43, 16.634], [7.43, 0.986, 14.104], [6.435, 5.847, 17.343], [2.511, 9.507, 17.893], [10.421, 10.587, 17.394], [4.042, 5.034, 14.234], [3.586, 6.036, 15.403], [1.008, 10.395, 15.028], [4.22, 9.878, 18.814], [8.617, 4.617, 20.501], [0.672, 2.677, 18.635], [7.2, 2.33, 16.584], [8.137, 5.927, 17.075], [10.565, 7.284, 15.58], [9.184, 9.802, 13.172], [5.193, 10.185, 14.327], [10.01, 1.498, 14.321], [10.408, 5.088, 18.898], [8.512, 9.798, 20.071], [6.657, 5.568, 19.102], [3.544, 2.54, 16.439], [10.227, 4.153, 14.909], [5.027, 9.818, 17.449]]}, "run_times": ["melt and quench of 2 cells with the learned potential PET-MAD, 64 runs (170 atoms): 3,049 to 9,246 s each on 4 vCPUs (AMD EPYC).", "r²SCAN relaxation, 128 runs (170 atoms): 120 to 1,245 s each on 16 vCPUs (AMD EPYC, Intel Xeon).", "HSE06 single point, 4 runs (170 atoms): 857 to 1,393 s each on 16 vCPUs (AMD EPYC, Intel Xeon)."]}